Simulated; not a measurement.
{"formula": "Al2GeO4", "space_group": "Ama2", "property": "Seebeck coefficient against doping and temperature", "of": {"carriers": "holes"}, "method": {"name": "Boltzmann equation at a constant relaxation time, on HSE06's bands with spin–orbit coupling, as our own script fitted them to its levels and r²SCAN's", "program": "The DFT code and BoltzTraP2 26.3.1", "known_error": "In our only tests with gaps over 1 eV in r²SCAN, on three oxides and TiCoSb, whose gaps reach 2.2 eV, it fell short of all 14 measured coefficients, typically by a third. Our checks add no k-points between the lines that a note describes, so a value can occasionally be off by several times what they show, above all where many bands cross near an edge, as in a supercell."}, "notes": ["Each mass is that of one parabolic band with as many holes and the same conductivity or Seebeck coefficient.", "The values without an axis are for grains of all orientations side by side.", "While one sign of carrier conducts, the coefficient depends on how the relaxation time changes with energy, and not on its length. The second set of values has scattering in proportion to the density of states, which in doped crystals missed measurements by more, nearly always falling short, and sometimes had the wrong sign.", "Doping only moves the Fermi level in the static crystal's bands, which is crude at 10²¹ per cm³. Phonon drag and polarons are left out, and whether the crystal can be so doped or so heated isn't calculated.", "The remaining notes are on the crystal's structure and ground state.", "The gap in r²SCAN is typically 20 to 30% too narrow, by our tests."], "caution": "Some of these results are doubtful; see the notes after them.", "values": {"net_doping_per_cm3": [1e+18, 1e+19, 1e+20, 1e+21], "seebeck_coefficient_microvolt_per_K": {"300 K": [696, 498, 302, 121], "600 K": [774, 576, 378, 185], "900 K": [815, 617, 419, 223]}, "seebeck_coefficient_with_scattering_by_density_of_states_microvolt_per_K": {"300 K": [642, 444, 250, 85], "600 K": [734, 536, 339, 152], "900 K": [794, 596, 399, 209]}, "seebeck_coefficient_by_axis_microvolt_per_K": {"a": {"300 K": [674, 476, 278, 86], "600 K": [767, 569, 372, 190], "900 K": [846, 647, 450, 264]}, "b": {"300 K": [690, 491, 296, 124], "600 K": [789, 591, 394, 206], "900 K": [833, 635, 437, 242]}, "c": {"300 K": [706, 508, 312, 128], "600 K": [768, 570, 372, 174], "900 K": [797, 599, 400, 201]}}, "conductivity_over_relaxation_time_1e18_per_ohm_m_s": {"300 K": [0.0085, 0.084, 0.83, 6.8], "600 K": [0.0059, 0.059, 0.58, 5.2], "900 K": [0.0045, 0.045, 0.45, 4.2]}, "conductivity_over_relaxation_time_by_axis_1e18_per_ohm_m_s": {"a": {"300 K": [0.0038, 0.038, 0.37, 2.6], "600 K": [0.0022, 0.022, 0.22, 1.9], "900 K": [0.0018, 0.018, 0.18, 1.7]}, "b": {"300 K": [0.0071, 0.071, 0.69, 5.4], "600 K": [0.0051, 0.051, 0.5, 4.6], "900 K": [0.0043, 0.043, 0.42, 4.1]}, "c": {"300 K": [0.014, 0.14, 1.4, 13], "600 K": [0.01, 0.1, 1.0, 9.1], "900 K": [0.0075, 0.075, 0.75, 6.8]}}, "fermi_level_below_the_valence_band_top_eV": {"300 K": [-0.15, -0.09, -0.03, 0.05], "600 K": [-0.36, -0.24, -0.12, 0.01], "900 K": [-0.59, -0.41, -0.23, -0.04]}, "conductivity_mass_in_electron_masses": {"300 K": [3.3, 3.3, 3.4, 4.1], "600 K": [4.8, 4.8, 4.9, 5.4], "900 K": [6.2, 6.2, 6.2, 6.7]}, "seebeck_mass_in_electron_masses": {"300 K": [4.8, 4.8, 4.8, 4.6], "600 K": [4.4, 4.4, 4.4, 4.2], "900 K": [4.0, 4.0, 4.0, 3.9]}, "highest_power_factor_over_relaxation_time_1e10_W_per_m_K2_s": {"300 K": 11, "600 K": 18, "900 K": 21}, "doping_at_that_power_factor_per_cm3": {"300 K": 5e+20, "600 K": 1e+21, "900 K": 1e+21}, "seebeck_coefficient_at_that_power_factor_microvolt_per_K": {"300 K": 172, "600 K": 185, "900 K": 223}, "gap_of_these_bands_eV": 5.31}, "structure": {"cell": {"a": 8.102, "b": 9.571, "c": 4.963}, "sites": [["Al", "8c", 0.0522, 0.1677, 0], ["Ge", "4b", 0.25, 0.0825, 0.4914], ["O", "4a", 0, 0, 0.0708], ["O", "4b", 0.25, 0.1882, 0.1622], ["O", "8c", 0.0763, 0.2042, 0.6511]], "relaxed_in": "r²SCAN", "starting_structure": "a guess, made by putting other elements into another crystal's structure, and relaxing or resizing it with learned potentials"}, "ground_state": {"method": "r²SCAN", "program": "dft", "energy_above_hull_meV_per_atom": 139, "magnetic_order": "none"}, "notes_on_the_results": {"notes": ["The bands are r²SCAN's, corrected by a fit to HSE06's own levels at 49 k-points. Near the edges the fit misses a point that is left out of it by about 1 meV, on average.", "The bands have a gap of 5.31 eV, against a gap of 4.59 eV in r²SCAN with spin–orbit coupling.", "Within 0.3 eV of their top, the valence bands have maxima at the zone-boundary point k = (0, 0.5, 0.5) (2 valleys) and at a point near k = (0.5, 1, 0.29) (2 valleys, in one spin–orbit branch, 0.16 eV lower). Here k is in the reciprocal axes of the conventional cell. Valleys with a barrier of under 15 meV between them count as one. Where the coupling parts the spins, a valley that is named for a point may lie beside it. Where two bands cross, the interpolation can make the crossing look like a valley.", "The sums count the calculated bands' states within 1.2 eV of the band edges, with BoltzTraP2's limit on the Fermi function's argument (fd._FD_XMAX) set to 60. For the second set, our script finds the mean squared velocity at each energy in bins of 0.005 meV, on up to eight randomly shifted k-meshes.", "BoltzTraP2 interpolated the bands from 486 k-points that symmetry leaves distinct, and misses further points near the edges by about 1 meV. The crystal's lattice planes lie up to 8.1 Å apart, so each k-point near a band edge was put on a line of 16 across the zone, at right angles to those planes. As a check, the sums were repeated with lines of half as many, and with a Fourier series that is smoother from one line to the next, each time with other random shifts. That changes the given tables of Seebeck coefficients and conductivities by 2% or less, with a coefficient's size taken as at least 86 μV/K and at most 500.", "The highest power factor is sought among the dopings of 10¹⁷ to 10²¹ per cm³ that give the coefficient the carriers' own sign, and leave the Fermi level within 0.5 eV of the gap. At 600 and 900 K it is still rising at one of those limits."]}, "run_times": {"this_property": ["r²SCAN+SOC single point with band energies, 4 runs (14 atoms, 48 k-points): from 8 s (bands at 9 k-points) to 38 s (bands at 145 k-points) on 16 vCPUs (AMD EPYC), summing to 76 s.", "Gaussian-process model of a hybrid's correction to the bands, 3 runs: 1 to 2 s each on 4 vCPUs (AMD EPYC), summing to 4 s.", "HSE06+SOC single point with band energies, 2 runs (14 atoms, 24 k-points, light settings): 1.9 min (bands at 17 k-points) and 1.9 min (bands at 21 k-points) on 16 vCPUs (AMD EPYC).", "r²SCAN+SOC single point with band energies, 3 runs (14 atoms, 48 k-points): from 47 s to 1.8 min (both of those: bands at 110 k-points) on 16 vCPUs (Intel Xeon), summing to 3.4 min.", "BoltzTraP2, band interpolation and Boltzmann transport, 3 runs (14 atoms, 10 bands): from 31 s (252 irreducible k-points) to 37 s (486 irreducible k-points) on 4 vCPUs (Intel Xeon), summing to 99 s.", "BoltzTraP2, band interpolation and search for valleys (14 atoms, 10 bands, 161 irreducible k-points): 3 s on 4 vCPUs (Intel Xeon).", "Together these used 2.4 vCPU-hours."]}}